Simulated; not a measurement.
{"formula": "V2O5", "space_group": "Pmmn", "property": "effective masses", "method": {"name": "r²SCAN+rVV10 without spin–orbit coupling or phonons, as the bare bands' conductivity masses, averaged over each edge's carriers at 300 K", "program": "The DFT code and BoltzTraP2 26.3.1", "known_error": "In our tests against HSE06 with spin–orbit coupling, r²SCAN's mean masses were 8% off for the electrons of 12 semiconductors and 13% off for the holes of nine, which were mostly too light."}, "notes": ["A carrier's mass is the harmonic mean over directions.", "The distance to the next band is the least at one k-point, among the states within 0.1 eV of the edge.", "Coordinates of k are in the reciprocal axes of the conventional cell.", "The remaining notes are on the crystal's structure and ground state.", "A real form can lie above another if it is made at high pressure or temperature. DFT can also misrank two forms, as r²SCAN puts rutile above anatase, and hcp Co above bcc.", "In our tests on thirteen oxides of pentavalent V, the gap in r²SCAN was from 13% narrower than the measured one to 30% wider, and more often wider."], "caution": "The crystal's structure or ground state is in some doubt; see the notes after the results.", "structure": {"origin_choice": 2, "cell": {"a": 3.535, "b": 11.564, "c": 4.222}, "sites": [["V", "4e", 0.25, 0.1018, 0.1118], ["O", "2a", 0.25, 0.25, 0.0064], ["O", "4e", 0.25, 0.1032, 0.4852], ["O", "4e", 0.25, 0.5687, 0.9962]], "relaxed_in": "r²SCAN+rVV10", "starting_structure": "a calculated one from the Materials Project"}, "values": {"electron_mass_mₑ": 2.9, "electron_masses_by_direction_mₑ": {"along a": 1.7, "along b": 3.7, "along c": 5.7}, "electron_density_of_states_mass_mₑ": 3.1, "effective_density_of_conduction_states_at_300_K_per_cm3": 1.4e+20, "conduction_bottom_at": "Γ", "distance_to_the_next_conduction_band_eV": 0.0, "hole_mass_mₑ": 2.6, "hole_masses_by_direction_mₑ": {"along c": 1.1, "along a": 4.7, "along b": 13}, "hole_density_of_states_mass_mₑ": 5.5, "effective_density_of_valence_states_at_300_K_per_cm3": 3.2e+20, "valence_top_at": "near k = (0.47, 0, 0.5)", "distance_to_the_next_valence_band_eV": 0.0}, "ground_state": {"method": "r²SCAN+rVV10", "program": "dft", "energy_above_hull_meV_per_atom": 13, "magnetic_order": "none"}, "notes_on_the_results": {"notes": ["The remaining notes are on the crystal's structure and ground state.", "The crystal's relaxation began in space group Pnma with 28 atoms in the primitive cell, and ended within 0.03 Å of the higher symmetry of space group Pmmn.", "The crystal lies 13 meV per atom above another structure of this formula, one from our own calculations in space group P4/n."]}, "run_times": {"this_property": ["r²SCAN+rVV10 single point with band energies, 5 runs (14 atoms, 48 k-points): from 5 s (bands at 66 k-points) to 9 s (bands at 320 k-points) on 16 vCPUs (AMD EPYC), summing to 38 s.", "BoltzTraP2, band interpolation and Boltzmann transport (14 atoms, 8 bands, 534 irreducible k-points): 6 s on 4 vCPUs (Intel Xeon).", "Together these used 11 vCPU-minutes."]}}